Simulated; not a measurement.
{"formula": "La2RuIr3As4", "space_group": "P-4m2", "property": "Mössbauer parameters", "of": {"nucleus": "193Ir"}, "method": {"name": "r²SCAN", "program": "dft", "known_error": "These runs use's own PAW data, which differ from the ground state's."}, "notes": ["Spin–orbit coupling is left out, which can move the gradients at and beside Ir. In our tests it moved some heavy elements' by next to nothing, and Bi's in Bi₂Se₃ by over half."], "structure": {"cell": {"a": 4.34, "c": 9.893}, "sites": [["La", "2g", 0, 0.5, 0.2572], ["Ru", "1a", 0, 0, 0], ["Ir", "1b", 0.5, 0.5, 0], ["Ir", "2g", 0, 0.5, 0.6169], ["As", "1c", 0.5, 0.5, 0.5], ["As", "1d", 0, 0, 0.5], ["As", "2g", 0, 0.5, 0.8681]], "relaxed_in": "r²SCAN", "starting_structure": "a calculated one from the Alexandria database"}, "values": {"sites": {"Ir1": {"isomer_shift_mm_per_s": -1.02, "quadrupole_splitting_mm_per_s": -1.2, "Vzz_1e21_V_per_m2": -7.81, "asymmetry": 0, "Vzz_axis": "along c"}, "Ir2": {"isomer_shift_mm_per_s": 0.16, "quadrupole_splitting_mm_per_s": -0.52, "Vzz_1e21_V_per_m2": -3.31, "asymmetry": 0.22, "Vzz_axis": "along c (towards a neighbouring As)"}}, "mean_isomer_shift_mm_per_s": -0.24}, "ground_state": {"method": "r²SCAN", "program": "dft", "energy_above_hull_meV_per_atom": 1, "magnetic_order": "none"}, "notes_on_the_results": {"notes": ["The parameters are for atoms at rest. Velocities are for the γ ray of 73 keV. The splitting has the sign of eQVzz, for the ground level's tabulated quadrupole moment Q of +751 mb (Stone, IAEA, INDC(NDS)-0833, 2021). A site's number counts its element's sites in the structure's order.", "By Löwdin's projections in the DFT code, Ir1's d orbitals hold 8.09 electrons, and dxy + dx²−y² − (dxz + dyz)/2 − dz² is −0.20, with z along the axis of Vzz; Ir2's d orbitals hold 8.08 electrons, and dxy + dx²−y² − (dxz + dyz)/2 − dz² is −0.14, with z along the axis of Vzz. These counts move charge from anions to cations, so they compare only between sites with like neighbours, and to about 0.03 electron. A positive imbalance makes Vzz more positive, but uneven p orbitals, which aren't counted, often outweigh it.", "The isomer shift is against Ir metal, from the density at the nucleus by a straight line that is fitted to the measured shifts of 7 sites. So few sites make the known error itself unsure, and five of them are complex ions, which we calculated in salts of our own choice."]}, "run_times": {"this_property": ["r²SCAN single point with electric field gradients (10 atoms, 2,250 k-points): 3.3 min on 4 vCPUs (Intel Xeon).", "r²SCAN single point with electric field gradients on a coarser k-mesh as a check (10 atoms, 968 k-points): 80 s on 4 vCPUs (Intel Xeon).", "r²SCAN single point (10 atoms, 486 k-points): 46 s on 4 vCPUs (AMD EPYC).", "Together these used 22 vCPU-minutes."]}}